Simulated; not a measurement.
{"formula": "Cu2HgSnSe2S2", "space_group": "C2", "property": "core-level shift in X-ray photoemission", "of": {"line": "Hg 4f", "reference": "mercury, in space group 166"}, "method": {"name": "r²SCAN without spin–orbit coupling, with a core electron taken out of one atom in a supercell of 48 atoms, and the valence electrons relaxed (ΔSCF). Our own script subtracts the reference crystal's result", "program": "VASP 6.6.1", "known_error": "In our tests on 43 lines of metals it missed the measured shifts by 0.3 eV on average, and Pd's and Pt's in intermetallics were about 0.6 too high."}, "notes": ["A positive shift is a higher binding energy than the reference's. The initial-state part is from the level's depth in the ground state, and the screening part is positive where the hole is screened less well than in the reference. Satellites, vibrations and surfaces are left out.", "The level's depth is from the crystal's own cell, and the screening part from two runs of the supercell with the same settings, with the hole and without. There the hole's atom is a species of its own, and the others may have softer PAW files.", "The reference was calculated at its measured structure.", "The remaining notes are on the crystal's structure and ground state.", "r²SCAN puts Cu's and Ag's filled d levels too high, so such a compound's gap is typically 0.6 to 1.1 eV too narrow, and can close."], "caution": "Some of these results are doubtful; see the notes after them.", "values": {"binding_energy_from_the_fermi_level_eV": 99.98, "binding_energy_shift_eV": 0.08, "initial_state_part_eV": -0.2, "screening_part_eV": 0.28, "counted_from": "the Fermi level", "reference_counted_from": "the Fermi level"}, "structure": {"cell": {"a": 12.547, "b": 5.716, "c": 5.73, "beta": 116.69}, "sites": [["Cu", "4c", 0.2502, 0, 0.2793], ["Hg", "2a", 0, 0.4961, 0], ["Sn", "2b", 0, 0.0124, 0.5], ["Se", "4c", 0.1445, 0.7621, 0.8853], ["S", "4c", 0.1389, 0.2444, 0.3974]], "relaxed_in": "r²SCAN", "starting_structure": "a calculated one from the Open Quantum Materials Database"}, "ground_state": {"method": "r²SCAN", "program": "our DFT code", "energy_above_hull_meV_per_atom": 20, "magnetic_order": "none"}, "notes_on_the_results": {"notes": ["The crystal has too few states at the Fermi level to take the hole's electron, so the supercell is left charged, with no correction for that. The energies may be too low by 0.1 to 0.3 eV."]}, "run_times": {"this_property": ["VASP, r²SCAN ground state with its core levels, 2 runs: 39 s (1 atom, 22×22×22 k-mesh) and 3.4 min (8 atoms, 560 k-points) on 16 vCPUs.", "VASP, r²SCAN ΔSCF core-level binding energy from a ground state and a core-hole run, 3 runs: from 4.9 min (27 atoms, 50 k-points) to 17 min (48 atoms, 3×3×3 k-mesh) on 16 vCPUs, summing to 36 min.", "Together these used 11 vCPU-hours.", "Its runs, timed or not, include those on its reference."]}}